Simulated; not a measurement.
{"formula": "Na2BrCl", "space_group": "R-3m", "property": "effective masses", "method": {"name": "r²SCAN without spin–orbit coupling or phonons, as the bare bands' conductivity masses, averaged over each edge's carriers at 300 K", "program": "The DFT code and BoltzTraP2 26.3.1", "known_error": "In our tests against HSE06 with spin–orbit coupling, r²SCAN's mean masses were 8% off for the electrons of 12 semiconductors and 13% off for the holes of nine, which were mostly too light."}, "notes": ["A carrier's mass is the harmonic mean over directions.", "The distance to the next band is the least at one k-point, among the states within 0.1 eV of the edge.", "Spin–orbit coupling splits a degenerate valence top, and can make the holes' density-of-states mass lighter.", "Values are capped at 50 mₑ. A heavier mass is only rough, and the interpolation's noise can make it far too light.", "The remaining notes are on the crystal's structure and ground state.", "The gap of a halide in r²SCAN is typically 25 to 35% too narrow, by our tests."], "values": {"electron_mass_mₑ": 0.38, "electron_masses_by_direction_mₑ": {"in the ab plane": 0.38, "along c": 0.37}, "electron_density_of_states_mass_mₑ": 0.37, "effective_density_of_conduction_states_at_300_K_per_cm3": 5.7e+18, "conduction_bottom_at": "Γ", "distance_to_the_next_conduction_band_eV": 1.88, "hole_mass_mₑ": 2.5, "hole_masses_by_direction_mₑ": {"in the ab plane": 1.7, "along c": "over 50"}, "hole_density_of_states_mass_mₑ": 5.9, "effective_density_of_valence_states_at_300_K_per_cm3": 3.6e+20, "valence_top_at": "Γ", "distance_to_the_next_valence_band_eV": 0.0}, "structure": {"cell": {"a": 4.087, "c": 20.021}, "sites": [["Na", "6c", 0, 0, 0.2457], ["Br", "3a", 0, 0, 0], ["Cl", "3b", 0, 0, 0.5]], "relaxed_in": "r²SCAN", "starting_structure": "a calculated one from the Materials Project"}, "ground_state": {"method": "r²SCAN", "program": "dft", "energy_above_hull_meV_per_atom": 6, "magnetic_order": "none"}, "notes_on_the_results": {"notes": ["Holes, whose edge lies at Γ: 1.71 mₑ in the ab plane and 58 along c, with a harmonic mean of 2.53. Their density-of-states mass, with all bands and valleys, is 5.91 mₑ. Two bands meet at the edge, to within 5 meV."]}, "run_times": {"this_property": ["r²SCAN single point with band energies, 6 runs (4 atoms, 108 k-points): from 3 s (bands at 58 k-points) to 7 s (bands at 142 k-points) on 4 vCPUs, summing to 32 s.", "BoltzTraP2, band interpolation and Boltzmann transport (4 atoms, 4 bands, 394 irreducible k-points): 17 s on 4 vCPUs (Intel Xeon).", "Together these used 3.3 vCPU-minutes."]}}